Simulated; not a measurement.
{"formula": "COS", "space_group": "R3m", "property": "effective masses", "method": {"name": "r²SCAN+rVV10 without spin–orbit coupling or phonons, as the bare bands' conductivity masses, averaged over each edge's carriers at 300 K", "program": "The DFT code and BoltzTraP2 26.3.1"}, "notes": ["A carrier's mass is the harmonic mean over directions.", "The distance to the next band is the least at one k-point, among the states within 0.1 eV of the edge.", "Coordinates of k are in the reciprocal axes of the conventional cell.", "The remaining notes are on the crystal's structure and ground state.", "In a crystal of molecules, the gap in r²SCAN+rVV10 was typically 35 to 45% narrower than by G₀W₀ in our tests."], "caution": "Some of these results are doubtful; see the notes after them.", "values": {"electron_mass_mₑ": 2.5, "electron_masses_by_direction_mₑ": {"in the ab plane": 4.0, "along c": 1.4}, "electron_density_of_states_mass_mₑ": 7.1, "effective_density_of_conduction_states_at_300_K_per_cm3": 4.8e+20, "conduction_bottom_at": "near k = (0.03, 0.17, 0.07)", "distance_to_the_next_conduction_band_eV": 0.0, "hole_mass_mₑ": 3.7, "hole_masses_by_direction_mₑ": {"in the ab plane": 3.5, "along c": 4.3}, "hole_density_of_states_mass_mₑ": 7.7, "effective_density_of_valence_states_at_300_K_per_cm3": 5.3e+20, "valence_top_at": "zone-boundary point k = (0.5, 0, 0.5)", "distance_to_the_next_valence_band_eV": 0.34}, "structure": {"cell": {"a": 6.016, "c": 5.821}, "sites": [["C", "3a", 0, 0, 0], ["O", "3a", 0, 0, 0.1992], ["S", "3a", 0, 0, 0.7324]], "relaxed_in": "r²SCAN+rVV10", "starting_structure": "a calculated one from the Materials Project"}, "ground_state": {"method": "r²SCAN+rVV10", "program": "dft", "energy_above_hull_meV_per_atom": 162, "magnetic_order": "none"}, "notes_on_the_results": {"on_the_method": {"known_error": "We have no test on crystals of molecules or on bands as narrow as its holes', whose masses depend strongly on the functional, and whose real carriers often hop as small polarons."}}, "run_times": {"this_property": ["r²SCAN+rVV10 single point with band energies, 6 runs (3 atoms, 160 k-points): from 3 s (bands at 1 k-point) to 6 s (bands at 273 k-points) on 4 vCPUs (AMD EPYC), summing to 27 s.", "BoltzTraP2, band interpolation and Boltzmann transport (3 atoms, 4 bands, 599 irreducible k-points): 18 s on 4 vCPUs (AMD EPYC).", "Together these used 3.0 vCPU-minutes."]}}